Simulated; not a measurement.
{"formula": "K2Pt(IO3)6", "space_group": "R-3", "property": "electric field gradients and quadrupole couplings", "method": {"name": "r²SCAN", "program": "dft", "known_error": "In our tests on 74 crystals, 83 quadrupole couplings of various elements lay typically 10% from the measured ones, and within 25% four times in five, though small ones can be far off."}, "notes": ["The gradients are for atoms at rest. Vzz is the tensor's principal value of largest size. A coupling is the size of eQVzz/h, for the isotope's tabulated quadrupole moment Q (Stone, IAEA, INDC(NDS)-0833, 2021). A site's number counts its element's sites in the structure's order.", "Spin–orbit coupling is left out, which can move the gradients at and beside Pt and I. In our tests it moved some heavy elements' by next to nothing, and Bi's in Bi₂Se₃ by over half.", "The remaining notes are on the crystal's structure and ground state.", "In our tests on compounds of Rh, Ir, Pd, Pt or Au with oxygen or a halogen, the gap in r²SCAN was typically 30 to 50% narrower than HSE06's, which may itself be too wide.", "With spin–orbit coupling a gap in r²SCAN is usually too narrow, so it needn't be nearer the real one than the gap without."], "caution": "Some of these results are doubtful; see the notes after them.", "values": {"sites": {"K": {"Vzz_1e21_V_per_m2": 1.59, "asymmetry": 0.0, "isotope": "39K", "quadrupole_coupling_size_MHz": 2.32, "highest_NQR_line_MHz": 1.16}, "Pt": {"Vzz_1e21_V_per_m2": null}, "I": {"Vzz_1e21_V_per_m2": -55.5, "asymmetry": 0.33, "Vzz_axis": "at 55° to its shortest bond (to O)", "isotope": "127I", "quadrupole_coupling_size_MHz": 923, "highest_NQR_line_MHz": 271}, "O1": {"Vzz_1e21_V_per_m2": 14.1, "asymmetry": 0.08, "isotope": "17O", "quadrupole_coupling_size_MHz": 8.75, "highest_NQR_line_MHz": 2.62}, "O2": {"Vzz_1e21_V_per_m2": 14.2, "asymmetry": 0.86, "isotope": "17O", "quadrupole_coupling_size_MHz": 8.79, "highest_NQR_line_MHz": 2.38}, "O3": {"Vzz_1e21_V_per_m2": 15.5, "asymmetry": 0.23, "isotope": "17O", "quadrupole_coupling_size_MHz": 9.62, "highest_NQR_line_MHz": 2.86}}}, "structure": {"cell": {"a": 11.241, "c": 11.403}, "sites": [["K", "6c", 0, 0, 0.3247], ["Pt", "3a", 0, 0, 0], ["I", "18f", 0.0182, 0.4093, 0.7749], ["O", "18f", 0.0536, 0.5716, 0.3607], ["O", "18f", 0.0744, 0.9121, 0.108], ["O", "18f", 0.0672, 0.5399, 0.119]], "relaxed_in": "r²SCAN", "starting_structure": "a calculated one from the Materials Cloud three-dimensional crystals database, as copied in the data set Massive Atomic Diversity"}, "ground_state": {"method": "r²SCAN", "program": "dft", "energy_above_hull_meV_per_atom": 0, "magnetic_order": "none"}, "notes_on_the_results": {"notes": ["In 10²¹ V/m², Vzz comes out as −3.39 (asymmetry 0.00) at Pt. That isn't given as a value, since it's what is left of large parts that cancel, on which our codes have disagreed.", "By Löwdin's projections, I's p orbital along the axis of Vzz holds 1.14 electrons, and the two across it 0.85 each on average. These counts move charge from anions to cations, so they compare only between sites with like neighbours, and to about 0.03 electron. In our tests such counts followed large changes of a gradient, but not always those of about 10%.", "Where the asymmetry is near 1, Vzz's sign and axis say little."]}, "run_times": {"this_property": ["r²SCAN single point with electric field gradients (27 atoms, 5×5×5 k-mesh): 13 s on 16 vCPUs (AMD EPYC).", "r²SCAN single point (27 atoms, 5×5×5 k-mesh): 14 s on 16 vCPUs (AMD EPYC).", "Together these used 7.2 vCPU-minutes."]}}